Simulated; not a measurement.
{"what": "Modifying a surface, as before an etch: added HCl, on bare MgO(100)", "coverage": "8 HCl molecules in the cell, which is 5.7 per nm², or 1/2 for each (1×1) cell of the unreconstructed face", "series": "The coverage changes, through 1, 4, 8, 12 and 16 in the cell.", "method": "Plane-wave PAW DFT in our DFT code, with a smooth cutoff centred on 570 eV, a Γ-centred 2×2 mesh, a dipole correction, and Gaussian smearing of 0.02 eV, extrapolated to zero. Slabs and gases were relaxed in r²SCAN+rVV10. RPBE, rev-vdW-DF2 and HSE06 are single points on the r²SCAN+rVV10 structures and lattice, and of those only rev-vdW-DF2 has dispersion. The cell keeps the untreated lattice, so a modified layer can be strained. Energies have no zero-point, thermal or spin–orbit terms, and none is a barrier. Each slab's energy had a search for lower electronic states, spin-polarised ones included (a lighter one in HSE06). Each gas is the lowest of a few shapes, in each functional's own lowest spin, which needn't be the measured ground state.", "starting_surface": "Mg₄₈O₄₈, over 140.8 Å². The slab was cut from the bulk crystal, with 3 planes, of which the lowest is held. Its back is bare and relaxed.", "search": "Basin hopping with short anneals, on the learned potentials PET-MAD-XS and PET-MAD-S (1.6), which have no spin, tried 25,257 structures, with the added atoms on the surface, in its bonds and beneath it. From the lowest, 200 more were tried on another learned potential. The lowest structures at a lower coverage (repeated at other sites), at a neighbouring coverage (after a further search) and with other added elements were also tried here, first on a learned potential. The surface's own atoms could move, but none was added or lost. A structure didn't count if a molecule had come off (but for a hydride that hydrogen bonds hold), if two like added atoms had bonded, if one lay among the held atoms, or if it stood over 6 Å above the starting top. DFT calculated 20 of them and relaxed 5, with PET-MAD-S choosing the optimiser's steps. The lowest in this cell needn't be the real surface's form, nor one that it can reach.", "known_errors": "This surface's values haven't been checked against measurements. On elemental metals, r²SCAN+rVV10 overbound 14 measured adatoms by a mean 12% of their bonds (0.41 eV), and RPBE erred by 5%. Against nine measured enthalpies of reactions among main-group gases, the bare electronic energies were off by a mean 2% (0.16 eV) in r²SCAN+rVV10, 8% in RPBE, 5% in rev-vdW-DF2 and 2% in HSE06. Against four of tungsten's fluorides, which also lack spin–orbit coupling, r²SCAN+rVV10 overbound by a mean 7% (0.9 eV). Removal energies haven't been checked against measurements, and aren't etch rates. They can jump by several eV between coverages, with how well the hole heals. Of about 1,600 whose remaining atoms another calculation also reached, a fifth were over 10% lower with the rest in its lowest known form. RPBE's removal energies can be far below the others'. In one test each on Si, TiN and HfO₂, relaxing the slabs in RPBE at its own volume raised them by 1, 5 and 19% (up to 0.65 eV), which closed under a fifth of that difference. A second search, twice as hard and from another seed, ended over 0.05 eV a cell above or below the first in 3 of 78 plain overlayers, and in 33 of 76 rebuilt layers. Those 33 differed by a median 3% of the mean reaction energy (0.04 eV), and four by over 10%. On the same structures and one k-point, VASP differed from our DFT code by a mean 0.7% in both 173 reaction energies (0.01 eV) and 100 removal energies (0.03 eV). Lower structures can still have been missed. A rebuilt layer's shift of levels depends on the structure that its search ended in, which all the methods share. In 76 such layers a second search moved it by a mean 22% (0.24 eV) in r²SCAN+rVV10, and by up to 2 eV, with a change of sign. It moved 78 plain overlayers' shifts by a mean 4%, and seven of those by 0.05 to 0.5 eV.", "lowest_structure_in_r²SCAN+rVV10": "Back bonds broken in the cell: 10. Added atoms that lie beneath a neighbour, other than H on N, O or a halogen: 0. Atoms other than H, N, O, S and halogens that lie over 1.2 Å from the starting places that they best match: 2 Mg (up to 5.2 Å; 2 lifted by over 1.5 Å, and at most 2.4). Still whole: 0 of the 8 HCl. New bonds among the surface's own atoms: 2 Mg–O.", "reaction_energies_eV (negative is downhill)": [{"reaction": "HCl(g) → HCl(surface, split or whole)", "mean_from_the_starting_surface": {"r²SCAN+rVV10": -1.39, "RPBE": -0.74, "rev-vdW-DF2": -1.17, "HSE06": -1.16}, "methods_on_its_sign": "they agree", "mean_from_4_to_8_in_the_cell": {"r²SCAN+rVV10": -1.34, "RPBE": -0.61, "rev-vdW-DF2": -1.1, "HSE06": -1.06}}], "taking_off_an_atom": {"about": "The energy to take one atom of the surface into the gas, alone or with ligands from within 5 Å. PET-MAD-S ranked up to 12 unlike atoms that have enough within that reach, mostly with only their own and the nearest others, and DFT relaxed what the easiest of those left behind. That had no further search, so each value is an upper bound on its reaction's energy in this cell. A lone atom was taken from a modified site. Bonds and moves are net changes, since a like atom can drop into the hole. Only these products were tried.", "from_this_surface": [{"leaves_as": "MgCl₂(g)", "its_unpaired_electrons_in_r²SCAN+rVV10": 0, "energy_eV": {"r²SCAN+rVV10": 3.15, "RPBE": 1.54, "rev-vdW-DF2": 2.69, "HSE06": 2.36}, "methods_on_the_sign": "they agree", "bonds_cut": {"Mg–O": 1, "Mg–Cl": 4}, "its_ligands": "It had 2 of its 2 ligands already.", "atoms_tried": 6, "largest_move_of_the_rest_Å": 0.35}, {"leaves_as": "H₂O(g)", "its_unpaired_electrons_in_r²SCAN+rVV10": 0, "energy_eV": {"r²SCAN+rVV10": 2.42, "RPBE": 1.51, "rev-vdW-DF2": 2.12, "HSE06": 2.05}, "methods_on_the_sign": "they agree", "bonds_cut": {"Mg–O": 4, "O–H": 1}, "net_bonds_gained_by_the_rest": {"Mg–Cl": 2}, "its_ligands": "It had 1 of its 2 ligands, and took 1 from other atoms.", "atoms_tried": 6, "largest_move_of_the_rest_Å": 2.59}]}, "the_modified_layer": {"about": "All in r²SCAN+rVV10, as means over each group. For the surface's own atoms, two numbers are the values before and after the modification. Bonds are judged by distance. A back bond joins two of the starting surface's atoms, other than H and terminal groups, and counts as broken once it's 25% longer or another atom has gone into it. ICOHP (more negative for a stronger covalent bond, and not a bond energy) and the bond order ICOBI come from our DFT code's own, still provisional projection, and compare only between bonds of the same elements. Bader's charges are left out where their basins are in doubt. Löwdin's depend on the projection, and show only trends. An H on an anion can lie near enough to Mg to count as bonded to it, here and in the removals, which is only a contact.", "added_atoms": [{"atoms": "8 Cl, bonded to 2 Mg", "height_over_those_Å": 1.28, "Bader_charge_e": -0.85, "Löwdin_charge_e": -0.67, "Cl–Mg": {"length_Å": 2.431, "range_Å": [2.36, 2.45], "ICOHP_eV": -1.37, "ICOBI": 0.18}}, {"atoms": "8 H, bonded to 1 O", "height_over_those_Å": 0.72, "Bader_charge_e": 0.6, "Löwdin_charge_e": 0.37, "H–O": {"length_Å": 0.972, "ICOHP_eV": -9.46, "ICOBI": 0.76}}], "lowest_and_highest_added_atom_over_the_starting_top_Å": [0.21, 2.56], "mean_distance_to_the_nearest_like_added_atom_Å": {"H": 2.42, "Cl": 3.37}, "the_surface's_atoms": [{"atoms": "8 Mg, bonded to 1 Cl of the added atoms", "rise_Å": 0.1, "Bader_charge_e": [1.74, 1.74], "change_of_Löwdin_charge_e": -0.02, "back_bonds_an_atom": {"before": 5.0, "kept": 5.0}, "kept_back_bonds": {"to": "O", "length_Å": [2.095, 2.125], "ICOHP_eV": [-1.37, -1.27], "ICOBI": [0.161, 0.133]}}, {"atoms": "2 lifted Mg, bonded to 4 Cl of the added atoms", "rise_Å": 2.38, "Bader_charge_e": [1.74, 1.73], "change_of_Löwdin_charge_e": -0.04, "back_bonds_an_atom": {"before": 5.0, "kept": 0.0, "broken": 5.0, "new": {"O": 1.0}}}, {"atoms": "8 O, bonded to 1 H of the added atoms", "rise_Å": 0.02, "Bader_charge_e": [-1.74, -1.52], "change_of_Löwdin_charge_e": 0.31, "back_bonds_an_atom": {"before": 5.0, "kept": 4.0, "broken": 1.0}, "kept_back_bonds": {"to": "Mg", "length_Å": [2.104, 2.14], "ICOHP_eV": [-1.45, -1.13], "ICOBI": [0.171, 0.114]}}], "broken_back_bonds_in_the_cell": 10}, "levels_eV": {"about": "The edges are the highest filled and lowest empty levels on the mesh, from the vacuum over the top face. The whole slab's are often states of its untreated back, so the upper half's take only levels with a third or more of their weight above about the starting slab's middle, and can jump by 1 eV or more as a level crosses that share. They are a thin slab's, which may be surface states, and aren't the bulk's ionisation energy or electron affinity.", "edges": {"r²SCAN+rVV10": {"before": {"whole_slab": [-5.46, -1.36], "upper_half": [-5.46, -1.36]}, "after": {"whole_slab": [-7.62, -3.76], "upper_half": [-7.62, -2.67]}}, "HSE06": {"before": {"whole_slab": [-6.11, -1.23], "upper_half": [-6.11, -1.23]}, "after": {"whole_slab": [-8.23, -3.75], "upper_half": [-8.23, -2.51]}}}, "rise_of_the_vacuum_level_over_the_held_atoms'_potential": {"r²SCAN+rVV10": 2.55, "RPBE": 2.53, "rev-vdW-DF2": 2.41, "HSE06": 2.68}}, "other_structures": {"others_that_r²SCAN+rVV10_relaxed_to_within_0.01_to_0.2_eV_a_cell": 0, "some_with_other_sites_or_bonds (which needn't be the next lowest)": [{"r²SCAN+rVV10_energy_above_this_one_eV_a_cell": 2.88, "added_atoms": "4 Cl bonded to 1 H and 1 Mg; 4 Cl bonded to 1 Mg; 4 H bonded to 1 O; 2 H bonded to 1 Mg and 1 O; 2 H bonded to 2 Cl. Broken bonds of the surface's own: 0."}]}, "structure": {"about": "Relaxed in r²SCAN+rVV10, in Cartesian Å, and without its 32 deepest atoms.", "cell": [[11.866, 0.0, 0.0], [0.0, 11.866, 0.0], [0.0, 0.0, 24.0]], "added": ["Cl 8.76 11.74 8.81", "Cl 2.83 5.81 8.81", "Cl 6.18 9.15 8.77", "Cl 0.24 3.22 8.77", "Cl 8.78 3.36 8.65", "Cl 6.31 5.82 8.65", "Cl 2.85 9.29 8.65", "Cl 0.38 11.76 8.65", "H 7.47 7.16 7.20", "H 4.18 10.45 7.20", "H 10.12 4.52 7.20", "H 1.54 1.23 7.20", "H 7.61 4.65 7.07", "H 1.67 10.58 7.07", "H 3.77 0.82 6.46", "H 9.71 6.75 6.45"], "others": ["Mg 4.49 7.47 8.58", "Mg 10.42 1.53 8.58", "O 4.44 7.42 6.39", "O 10.37 1.48 6.39", "Mg 8.84 11.82 6.37", "Mg 2.91 5.88 6.37", "Mg 5.98 8.96 6.33", "Mg 0.05 3.02 6.33", "O 4.53 10.41 6.29", "O 10.46 4.48 6.29", "O 7.44 7.51 6.29", "O 1.50 1.58 6.29", "Mg 2.88 8.78 6.26", "Mg 8.81 2.84 6.26", "Mg 11.73 11.79 6.26", "Mg 5.80 5.86 6.26", "O 4.44 1.49 6.26", "O 10.37 7.42 6.26", "Mg 5.88 2.93 6.20", "Mg 11.81 8.86 6.20", "O 7.31 4.35 6.20", "O 1.38 10.29 6.19", "Mg 0.11 5.91 6.19", "Mg 2.94 3.09 6.19", "Mg 6.04 11.85 6.19", "Mg 8.87 9.02 6.19", "O 7.34 1.47 6.16", "O 1.41 7.41 6.16", "O 4.43 4.38 6.16", "O 10.36 10.32 6.16", "O 1.48 4.46 6.11", "O 7.42 10.39 6.11", "O 11.84 2.95 4.18", "O 5.90 8.88 4.18", "O 8.89 2.97 4.17", "O 11.86 0.01 4.17", "O 2.96 8.90 4.17", "O 5.93 5.94 4.17", "Mg 10.37 1.48 4.15", "Mg 4.44 7.42 4.15", "Mg 1.50 1.43 4.13", "Mg 4.39 10.41 4.13", "Mg 10.32 4.48 4.13", "Mg 7.43 7.37 4.13", "O 5.91 2.95 4.13", "O 11.84 8.89 4.13", "O 11.82 5.92 4.12", "O 5.89 11.85 4.12", "O 2.94 2.93 4.12", "O 8.88 8.87 4.12", "O 2.97 5.94 4.12", "O 8.90 0.01 4.12", "Mg 7.44 4.49 4.12", "Mg 1.51 10.42 4.12", "Mg 4.43 4.44 4.11", "Mg 7.40 1.47 4.11", "Mg 1.47 7.40 4.11", "Mg 10.36 10.38 4.11", "Mg 7.40 10.37 4.10", "Mg 1.46 4.44 4.10", "Mg 4.40 1.44 4.08", "Mg 10.33 7.37 4.08", "O 2.95 11.86 4.04", "O 8.88 5.93 4.04"]}, "run_times": ["r²SCAN+rVV10 relaxation of the starting surface in our DFT code, with other functionals' single points (96 atoms): 592 s on 16 vCPUs (AMD EPYC).", "r²SCAN+rVV10 relaxations of a gas in our DFT code, with other functionals' single points, 3 runs (2 to 3 atoms): 291 to 998 s each on 8 vCPUs (AMD EPYC, Intel Xeon).", "relaxations with the treatment undone, on the learned potential PET-MAD-S (1.6): 15 s on 16 vCPUs (Intel Xeon 6975P-C).", "HSE06 single points in our DFT code, from r²SCAN+rVV10's states, 2 runs (96 to 112 atoms): 1,001 to 2,764 s each on 32 vCPUs (AMD EPYC 9755, Intel Xeon).", "basin hopping on the learned potentials PET-MAD-XS and PET-MAD-S (1.6), 3 runs (112 atoms): 2,869 to 3,245 s each on 16 vCPUs (AMD EPYC).", "random changes to structures, with no calculation: 7 s on 4 vCPUs (Intel Xeon).", "relaxations with a learned potential, and not DFT, 4 runs (112 atoms): 2 to 29 s each on one shared H100.", "r²SCAN+rVV10 relaxations of a coverage's candidates in our DFT code, with other functionals' single points (112 atoms): 2,929 s on 16 vCPUs (AMD EPYC 9755).", "r²SCAN+rVV10 relaxations of the surfaces that products leave behind, in our DFT code, with other functionals' single points (109 atoms): 1,365 s on 16 vCPUs (Intel Xeon)."]}